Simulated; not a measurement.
{"formula": "Cs2RbRh3F12", "space_group": "R-3m", "property": "refractive index and optical absorption", "method": {"name": "r²SCAN by independent particles, moved to HSE06's gap, without excitons, local fields, phonons or spin–orbit coupling", "program": "dft"}, "notes": ["If this gap lies between the filled and the empty d levels of Rh, excitations within that shell can absorb light far below it.", "The onsets share the error of HSE06's gap. In our tests on 13 compounds of Ru, Rh or Os without moments, to which it gave under 2.3 eV, HSE06's gap was always wider than the measured one, by 0.35 eV on average.", "Coordinates of k are in the reciprocal axes of the conventional cell.", "The remaining notes are on the crystal's structure and ground state.", "In our tests on compounds of Rh, Ir, Pd, Pt or Au with oxygen or a halogen, the gap in r²SCAN was typically 30 to 50% narrower than HSE06's, which may itself be too wide."], "caution": "Some of these results are doubtful; see the notes after them.", "structure": {"cell": {"a": 7.401, "c": 19.518}, "sites": [["Cs", "6c", 0, 0, 0.3818], ["Rb", "3a", 0, 0, 0], ["Rh", "9d", 0.5, 0, 0.5], ["F", "18h", 0.1346, 0.8654, 0.1488], ["F", "18h", 0.1428, 0.8572, 0.7341]], "relaxed_in": "r²SCAN", "starting_structure": "a calculated one from the Alexandria database"}, "values": {"refractive_index_at_long_wavelengths": 1.69, "electronic_permittivity": 2.85, "refractive_index_at_589_nm": 1.73, "refractive_index_at_589_nm_by_polarisation": {"across c": 1.76, "along c": 1.67}, "birefringence_at_long_wavelengths": 0.052, "birefringence_at_589_nm": 0.09, "abbe_number": 17, "onset_of_direct_absorption_at_1_per_μm_eV": 3.3, "onset_above_band_gap_eV": 0.06, "onset_of_direct_absorption_at_10_per_μm_eV": 3.93, "direct_absorption_at_589_nm_per_μm": 0, "efficiency_of_an_ideal_solar_cell_0.5_μm_thick_by_direct_absorption_percent": 2.2}, "ground_state": {"method": "r²SCAN", "program": "dft", "energy_above_hull_meV_per_atom": 0, "magnetic_order": "none"}, "notes_on_the_results": {"notes": ["The shift to HSE06's gap, of 1.82 eV, is probably set by d or f levels. It would then be false for the other transitions, and this spectrum far from the real one.", "Every transition is moved up by 1.82 eV, which makes the least direct gap 3.24 eV, as in HSE06. That is also its band gap.", "The transition across r²SCAN's least direct gap, at the zone-boundary point k = (0, 0, 1.5), is forbidden or nearly so: its Kane energy 2|p|²/m is under 0.01 eV. No transition at that point up to 3.0 eV higher has a mean Kane energy of 1 eV.", "Some polarisation reaches 1 per μm at 3.29 eV, and at 4.77 eV all of them do, a spread of 1.48 eV. By axis, it is first reached at 3.29 eV across c and 4.77 eV along c.", "Up to 10 eV, the mean ε₂, smoothed by 0.1 eV, has 5 peaks, of which the lowest in energy and the most prominent are 2.0 at 4.2 eV, 1.4 at 4.7 eV, 4.6 at 8.4 eV and 2.5 at 9.1 eV.", "The shift exceeds the gap that it corrects, so the strength of the absorption near the edge is uncertain.", "Spin–orbit coupling, which is left out, narrows the least direct gap by 0.16 eV, and may move the onsets by as much."], "on_the_method": {"known_error": "In our test on pyrite, in which so large a shift was set by d levels, this method put the edge of absorption over 1 eV too high."}}, "run_times": {"this_property": ["HSE06 single point (18 atoms, 4×4×4 k-mesh): 23 s on 16 vCPUs (AMD EPYC).", "r²SCAN single point with independent-particle optics (18 atoms, 4×4×4 k-mesh, 159 bands, k·p interpolation between the k-points): 66 s on 4 vCPUs (AMD EPYC).", "r²SCAN single point with independent-particle optics (18 atoms, 4×4×4 k-mesh, 1 k-point for the optics, 40 empty bands): 21 s on 4 vCPUs (AMD EPYC).", "Together these used 12 vCPU-minutes."]}}